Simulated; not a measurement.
{"formula": "Sc14MgZr", "space_group": "Amm2", "property": "Bader charges", "method": {"name": "r²SCAN, with Bader's analysis of the density", "program": "our DFT code", "known_error": "In our tests on over 100 crystals, our DFT code's and VASP's mean charges of an element differed by 0.01 e in the median, and by about 0.3 e at most, in perchlorates, where our DFT code's match a calculation with all the electrons."}, "notes": ["Sites are numbered by element in the order of the structure's list, and are given only where an element's atoms differ by 0.05 e or more.", "A Bader charge is not an oxidation state: in a salt it's usually smaller, and in an alloy it also counts how the atoms share the space.", "Our own script averages the atoms' charges, and gives any maximum of the density on a bond between two like atoms of a non-metal or metalloid to those atoms.", "Electrons between the atoms, as in an electride, count as an atom's unless the density has a maximum there."], "caution": "The crystal's structure or ground state is in some doubt; see the notes after the results.", "values": {"mean_charges_e": {"Sc": 0.33, "Mg": -1.01, "Zr": -3.15}, "charges_of_unlike_sites_e": {"Sc1": -1.57, "Sc2": 0.73, "Sc3": 0.4, "Sc4": 0.53, "Sc5": 0.34, "Sc6": 0.7, "Sc7": 0.36}, "mean_basin_volumes_Å3": {"Sc": 22.2, "Mg": 28.7, "Zr": 51.5}, "electrons_outside_the_atoms_per_formula_unit": 0.4}, "structure": {"cell": {"a": 10.043, "b": 7.779, "c": 10.075}, "sites": [["Sc", "2a", 0, 0, 0], ["Sc", "2a", 0, 0, 0.4481], ["Sc", "4c", 0.2305, 0, 0.2202], ["Sc", "4c", 0.2763, 0, 0.6589], ["Sc", "4d", 0, 0.2036, 0.7207], ["Sc", "4e", 0.5, 0.2101, 0.1654], ["Sc", "8f", 0.2525, 0.2183, 0.9406], ["Mg", "2b", 0.5, 0, 0.8936], ["Zr", "2b", 0.5, 0, 0.4309]], "relaxed_in": "r²SCAN", "starting_structure": "a calculated one from the Alexandria database"}, "ground_state": {"method": "r²SCAN", "program": "our DFT code", "energy_above_hull_meV_per_atom": 67, "magnetic_order": "ferrimagnetic", "kind_of_order_is_decided_in_this_method": false}, "notes_on_the_results": {"notes": ["The density has maxima away from the nuclei, whose 0.40 electrons per formula unit belong to no atom.", "The remaining notes are on the crystal's structure and ground state.", "The magnetic order is undecided, since the lowest states are too close to rank with confidence. DFT often gives a metal weak moments that the real one lacks, so this one's may not be real."]}, "run_times": {"this_property": ["Our DFT code, r²SCAN single point with Bader charges (16 atoms, 240 k-points, spin-polarised): 5.8 min on 16 vCPUs (Intel Xeon)."]}}